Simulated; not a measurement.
{"formula": "NdGeSi", "space_group": "Imma", "property": "Bader charges", "method": {"name": "r²SCAN, with Bader's analysis of the density", "program": "our DFT code", "known_error": "In our tests on ten compounds of lanthanides with 4f in the core, our DFT code's charge on the lanthanide was 0.03 to 0.08 e higher than VASP's, and no other element's differed by more."}, "notes": ["A Bader charge is not an oxidation state: in a salt it's usually smaller, and in an alloy it also counts how the atoms share the space.", "Our own script averages the atoms' charges, and gives any maximum of the density on a bond between two like atoms of a non-metal or metalloid to those atoms.", "Electrons between the atoms, as in an electride, count as an atom's unless the density has a maximum there.", "The remaining notes are on the crystal's structure and ground state.", "Nd is calculated as trivalent, with its 4f electrons held in the core, so their moment and levels are left out. Its PAW file is pslibrary's, regenerated with an added f projector that was set by agreement with VASP."], "structure": {"cell": {"a": 4.13, "b": 4.154, "c": 15.282}, "sites": [["Nd", "4e", 0, 0.25, 0.1211], ["Ge", "4e", 0, 0.25, 0.7005], ["Si", "4e", 0, 0.25, 0.5372]], "relaxed_in": "r²SCAN", "starting_structure": "a calculated one from the Materials Project"}, "values": {"mean_charges_e": {"Nd": 1.48, "Ge": -0.77, "Si": -0.71}, "mean_basin_volumes_Å3": {"Nd": 20.6, "Ge": 23.6, "Si": 21.3}}, "ground_state": {"method": "r²SCAN", "program": "our DFT code", "energy_above_hull_meV_per_atom": 56, "magnetic_order_without_4f_moments": "none"}, "repeats": [{"of": "Bader's analysis", "report": ["The program critic2 divided VASP's r²SCAN density of our DFT code's structure among the atoms by Bader's method.", "Bader charges, in e, as each element's mean: Nd +1.44, Ge −0.75 and Si −0.69.", "The f projector that our DFT code uses for Nd was set by agreement with VASP, so the two codes aren't wholly independent here."]}], "run_times": {"this_property": ["Our DFT code, r²SCAN single point with Bader charges (6 atoms, 720 k-points): 22 s on 4 vCPUs (AMD EPYC)."]}}